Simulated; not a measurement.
{"material": "Zr₂Si on 3C-SiC(110)", "family": "contacts to silicon carbide", "design": {"semiconductor": "3C-SiC", "face": "(110)", "contact": "Zr2Si"}, "name": "Zr₂Si on 3C-SiC(110)", "semiconductor": "3C-SiC", "semiconductor_face": "(110)", "contact": "Zr2Si", "contact_structure": "relaxed from COD 2310931", "contact_space_group": "I4/mcm", "spin": "none, so any magnetic order is left out", "terminating_element": null, "segregated_element": null, "method": "Periodic cells of alternating semiconductor and contact, each with two interfaces and its own orientation of the contact, which takes the strain. The learned potential PET-MAD chose each cell's endings and arrangement. Our DFT code then relaxed all but the semiconductor's middle in r²SCAN (PAW, 480 eV). A barrier joins r²SCAN's Fermi level to the bulk's HSE06 band edges through the electrostatic potential in that middle, with spin–orbit coupling in the valence edge. It and the interface energy are means of the cell's two interfaces. The interface energy is against the bulk semiconductor and the strained contact, whose strain energy is the learned potential's, at the chemical potentials given, which are in the middle of any range that is left free, and against the pure element for any added atoms. That with no reservoir has each cell at the potentials that favour it least, of those that the two crystals allow. A relaxation has settled once its forces are under 0.12 eV/Å and the next step promises under 0.03 eV, or once they are under 0.35 eV/Å and two steps have gained under 0.03 eV.", "check_against_measurements": {"summary": "This method failed its comparison with measurements on such contacts. Against 8 published barriers of cleanly laid or reacted contacts on bare 6H-SiC, it was 0.39 eV off (root mean square), and 0.18 eV too high on average. Seven more, on oxygen-covered 3C-SiC, were 0.71 eV too low. Over all 15, the difference between two contacts was 0.51 eV off, which is worse than the 0.41 eV of predicting none, and had the right sign in only 12 of 23 pairs that differ by 0.2 eV or more. Most compounds, and interface energies, are unchecked. The calculated gaps are 0.11 to 0.14 eV under the measured ones in Hara's thesis (Kyoto University). So these values are this method's, and aren't known to be a real contact's.", "properties": {}}, "notes": ["every interface is clean and at 0 K; the search lets the outer 3 to 4 Å of each crystal mix, which for a reactive metal can take up most or all of the contact, as that may be only 11 Å thick", "the search is short and can miss the lowest arrangement, and the barriers have no image lowering or band bending", "the k-mesh is shifted to leave out the zone's centre, so states at a band's very edge aren't sampled; a negative barrier means that the Fermi level lies in the band, and its size is rough", "VASP supplied the band edges' small steps from the k-mesh to the true extrema, and the spin–orbit shift"], "electron_barrier_eV": 0.6, "hole_barrier_eV": 1.62, "hse06_band_gap_eV": 2.22, "interface_energy_J_per_m2": 2.14, "interface_energy_with_no_reservoir_J_per_m2": 2.19, "values_are": "means over the cells", "cells_without_a_result": 0, "barrier_standard_error_eV": 0.19, "barrier_standard_error_is": "from the 0.27 eV by which such a contact's cells usually scatter", "chemical_potentials_against_the_elements_eV": {"Si": -0.36, "C": -0.36, "Zr": -1.08}, "cells": [{"contact_face": "(101)", "contact_strains_percent": [1.8, -6.4], "area_angstrom2": 53.6, "formula": "C52Si66Zr30", "electron_barrier_eV": 0.57, "hole_barrier_eV": 1.66, "interface_energy_J_per_m2": 2.15, "rough_electron_barriers_at_the_semiconductors_upper_and_lower_faces_from_the_field_in_its_middle_eV": [0.46, 0.68], "k_mesh": [6, 4, 1], "largest_force_eV_per_angstrom": 0.117, "relaxation_settled": true, "thickest_mixed_layer_angstrom": 0.2, "contact_atoms": 44, "contact_atoms_over_3.6_angstrom_from_the_semiconductors": 27, "structure_from_the_learned_potential": {"lattice_angstrom": [[3.079, 4.354, 0.0], [-9.236, 4.354, 0.0], [3.59, -2.279, 35.823]], "species": ["Zr", "Si", "Si", "Zr", "Zr", "Zr", "Si", "Zr", "Zr", "C", "Si", "C", "C", "Si", "Si", "C", "C", "Si", "Si", "C", "C", "Si", "C", "Si", "C", "Si", "Si", "Si", "C", "C", "Si", "C", "Si", "C", "Si", "C", "Si", "C", "Si", "C", "Si", "C", "Si", "C", "Si", "C", "Si", "C", "Si", "C", "Si", "C", "Si", "C", "Si", "C", "Si", "C", "Si", "C", "Si", "C", "Si", "C", "Si", "C", "Si", "C", "Si", "C", "Si", "C", "Si", "C", "Si", "C", "Si", "C", "Si", "C", "Si", "C", "Si", "C", "Si", "C", "Si", "C", "Si", "C", "Si", "C", "Si", "C", "Si", "C", "C", "C", "Si", "C", "Si", "Si", "Si", "C", "Si", "Si", "C", "Si", "C", "C", "Si", "C", "Zr", "Zr", "Zr", "Zr", "Si", "Si", "Zr", "Zr", "Si", "Si", "Zr", "Zr", "Zr", "Zr", "Si", "Si", "Zr", "Zr", "Zr", "Zr", "Si", "Si", "Zr", "Zr", "Zr", "Zr", "Si", "Si", "Zr", "Zr", "Zr", "Zr", "Si", "Si", "Zr", "Zr"], "cartesian_positions_angstrom": [[-7.928, 4.061, -13.058], [-7.01, 6.719, -12.75], [-2.342, 4.43, -12.512], [-3.382, 1.892, -12.155], [-4.963, 5.126, -12.094], [-0.385, 2.478, -11.938], [-7.438, 5.426, -10.726], [-3.04, 7.176, -10.615], [2.622, 3.854, -10.512], [-1.673, 1.348, -10.258], [-3.057, 4.397, -10.017], [-4.492, 5.585, -10.019], [-1.535, 5.557, -9.984], [-0.034, 4.511, -9.991], [-1.54, 2.208, -8.582], [0.013, 3.291, -8.5], [-3.058, 3.309, -8.462], [1.546, 2.175, -8.43], [-4.648, 6.514, -8.414], [-6.172, 3.215, -8.409], [-6.173, 7.575, -8.418], [-4.589, 2.22, -8.38], [-1.536, 1.114, -6.992], [-6.161, 4.323, -6.952], [-7.714, 5.407, -6.943], [-0.025, -0.014, -6.956], [0.014, 4.367, -6.931], [-3.065, 4.374, -6.91], [-1.518, 5.442, -6.896], [-4.627, 5.413, -6.898], [-4.626, 6.53, -5.381], [-6.163, 3.264, -5.378], [-1.538, 6.54, -5.371], [-3.072, 3.266, -5.388], [-7.695, 6.526, -5.394], [-6.167, 7.624, -5.389], [-1.535, 2.178, -5.411], [0.008, 3.266, -5.4], [-6.157, 4.354, -3.848], [-4.618, 5.442, -3.848], [-3.079, 4.354, -3.848], [-1.539, 5.442, -3.848], [-9.236, 4.354, -3.848], [-7.696, 5.442, -3.848], [0.0, 4.354, -3.848], [-1.539, 1.088, -3.848], [-4.618, 6.531, -2.309], [-6.157, 3.265, -2.309], [-4.618, 2.177, -2.309], [-3.079, 3.265, -2.309], [-7.696, 6.531, -2.309], [-6.157, 7.619, -2.309], [-1.539, 2.177, -2.309], [0.0, 3.265, -2.309], [-6.157, 4.354, -0.77], [-4.618, 5.442, -0.77], [-3.079, 4.354, -0.77], [-1.539, 5.442, -0.77], [-6.157, 8.708, -0.77], [-7.696, 5.442, -0.77], [0.0, 4.354, -0.77], [-1.539, 1.088, -0.77], [-4.618, 6.531, 0.77], [-6.157, 3.265, 0.77], [-4.618, 2.177, 0.77], [-3.079, 3.265, 0.77], [-7.696, 6.531, 0.77], [-6.157, 7.619, 0.77], [-1.539, 2.177, 0.77], [0.0, 3.265, 0.77], [-6.157, 4.354, 2.309], [-4.618, 5.442, 2.309], [-3.079, 4.354, 2.309], [-1.539, 5.442, 2.309], [-9.236, 4.354, 2.309], [-7.696, 5.442, 2.309], [0.0, 4.354, 2.309], [-1.539, 1.088, 2.309], [-4.618, 6.531, 3.848], [-6.157, 3.265, 3.848], [-4.618, 2.177, 3.848], [-3.079, 3.265, 3.848], [-7.696, 6.531, 3.848], [-6.157, 7.619, 3.848], [-1.539, 2.177, 3.848], [0.0, 3.265, 3.848], [-6.155, 4.378, 5.373], [-4.604, 5.445, 5.379], [-3.065, 4.356, 5.366], [-1.535, 5.438, 5.387], [-9.233, 4.37, 5.374], [-7.692, 5.468, 5.413], [-0.016, 4.318, 5.413], [-1.558, 1.064, 5.41], [-4.602, 6.573, 6.878], [-3.065, 3.235, 6.891], [-6.138, 7.646, 6.908], [-6.136, 3.278, 6.9], [-4.617, 2.182, 6.921], [-0.051, 3.194, 6.974], [1.56, 2.197, 6.998], [-1.567, 2.077, 7.011], [-3.054, 4.383, 8.343], [-4.589, 5.499, 8.401], [0.068, 0.085, 8.401], [-6.111, 4.365, 8.426], [-1.528, 5.534, 8.455], [-0.161, 4.295, 8.503], [-7.627, 5.48, 8.527], [-1.638, 0.955, 8.586], [-5.244, 6.494, 9.899], [-0.57, 3.511, 10.211], [-2.719, 2.354, 10.392], [1.732, 3.515, 10.446], [-2.735, 5.826, 10.453], [-7.426, 4.584, 10.853], [-4.81, 4.024, 10.975], [-0.248, 1.828, 11.044], [-0.674, 4.15, 12.51], [-5.29, 6.27, 12.562], [-3.279, 4.47, 12.898], [1.295, 2.279, 12.935], [-0.842, 0.552, 13.309], [-5.393, 2.735, 13.315], [-2.723, 2.271, 14.628], [-7.36, 4.436, 14.619], [-1.747, 4.896, 14.998], [-6.374, 7.069, 15.012], [-4.392, 5.237, 15.392], [0.222, 3.062, 15.403], [-0.718, 0.588, 16.687], [-5.338, 2.768, 16.678], [-0.267, 5.289, 17.088], [-4.893, 7.483, 17.101], [-2.378, 3.57, 17.456], [-7.006, 5.758, 17.476], [0.306, 3.071, 18.835], [-4.338, 5.288, 18.803], [-1.818, 1.342, 19.164], [-6.447, 3.557, 19.162], [-1.368, 6.086, 19.547], [-5.987, 8.265, 19.615], [-6.923, 5.771, 20.893], [-2.293, 3.585, 20.769], [-0.297, 1.751, 21.368], [-4.961, 3.984, 21.244], [0.706, 4.381, 21.697], [-4.028, 6.667, 21.625]]}, "structure_relaxed_in_r2scan": {"lattice_angstrom": [[3.079, 4.354, 0.0], [-9.236, 4.354, 0.0], [3.62, -2.276, 35.837]], "species": ["Zr", "Si", "Si", "Zr", "Zr", "Zr", "Si", "Zr", "Zr", "C", "Si", "C", "C", "Si", "Si", "C", "C", "Si", "Si", "C", "C", "Si", "C", "Si", "C", "Si", "Si", "Si", "C", "C", "Si", "C", "Si", "C", "Si", "C", "Si", "C", "Si", "C", "Si", "C", "Si", "C", "Si", "C", "Si", "C", "Si", "C", "Si", "C", "Si", "C", "Si", "C", "Si", "C", "Si", "C", "Si", "C", "Si", "C", "Si", "C", "Si", "C", "Si", "C", "Si", "C", "Si", "C", "Si", "C", "Si", "C", "Si", "C", "Si", "C", "Si", "C", "Si", "C", "Si", "C", "Si", "C", "Si", "C", "Si", "C", "Si", "C", "C", "C", "Si", "C", "Si", "Si", "Si", "C", "Si", "Si", "C", "Si", "C", "C", "Si", "C", "Zr", "Zr", "Zr", "Zr", "Si", "Si", "Zr", "Zr", "Si", "Si", "Zr", "Zr", "Zr", "Zr", "Si", "Si", "Zr", "Zr", "Zr", "Zr", "Si", "Si", "Zr", "Zr", "Zr", "Zr", "Si", "Si", "Zr", "Zr", "Zr", "Zr", "Si", "Si", "Zr", "Zr"], "cartesian_positions_angstrom": [[-7.938, 4.063, -13.052], [-6.993, 6.722, -12.741], [-2.306, 4.471, -12.571], [-3.397, 1.95, -12.154], [-4.966, 5.137, -12.079], [-0.409, 2.46, -11.966], [-7.462, 5.426, -10.727], [-3.035, 7.173, -10.603], [2.582, 3.862, -10.503], [-1.674, 1.357, -10.247], [-3.07, 4.37, -10.021], [-4.49, 5.57, -10.019], [-1.546, 5.545, -9.969], [-0.055, 4.468, -10.034], [-1.537, 2.213, -8.574], [0.02, 3.296, -8.493], [-3.068, 3.301, -8.458], [1.543, 2.177, -8.44], [-4.646, 6.514, -8.404], [-6.17, 3.217, -8.403], [-6.16, 7.573, -8.412], [-4.594, 2.211, -8.379], [-1.531, 1.111, -6.987], [-6.162, 4.329, -6.948], [-7.708, 5.416, -6.941], [-0.014, -0.008, -6.952], [0.019, 4.365, -6.93], [-3.07, 4.371, -6.912], [-1.519, 5.438, -6.89], [-4.625, 5.41, -6.895], [-4.623, 6.53, -5.383], [-6.164, 3.265, -5.378], [-1.54, 6.54, -5.371], [-3.072, 3.265, -5.385], [-7.692, 6.529, -5.393], [-6.163, 7.625, -5.387], [-1.533, 2.178, -5.411], [0.01, 3.266, -5.394], [-6.157, 4.354, -3.848], [-4.618, 5.442, -3.848], [-3.079, 4.354, -3.848], [-1.539, 5.442, -3.848], [-9.236, 4.354, -3.848], [-7.696, 5.442, -3.848], [0.0, 4.354, -3.848], [-1.539, 1.088, -3.848], [-4.618, 6.531, -2.309], [-6.157, 3.265, -2.309], [-4.618, 2.177, -2.309], [-3.079, 3.265, -2.309], [-7.696, 6.531, -2.309], [-6.157, 7.619, -2.309], [-1.539, 2.177, -2.309], [0.0, 3.265, -2.309], [-6.157, 4.354, -0.77], [-4.618, 5.442, -0.77], [-3.079, 4.354, -0.77], [-1.539, 5.442, -0.77], [-6.157, 8.708, -0.77], [-7.696, 5.442, -0.77], [0.0, 4.354, -0.77], [-1.539, 1.088, -0.77], [-4.618, 6.531, 0.77], [-6.157, 3.265, 0.77], [-4.618, 2.177, 0.77], [-3.079, 3.265, 0.77], [-7.696, 6.531, 0.77], [-6.157, 7.619, 0.77], [-1.539, 2.177, 0.77], [0.0, 3.265, 0.77], [-6.157, 4.354, 2.309], [-4.618, 5.442, 2.309], [-3.079, 4.354, 2.309], [-1.539, 5.442, 2.309], [-9.236, 4.354, 2.309], [-7.696, 5.442, 2.309], [0.0, 4.354, 2.309], [-1.539, 1.088, 2.309], [-4.618, 6.531, 3.848], [-6.157, 3.265, 3.848], [-4.618, 2.177, 3.848], [-3.079, 3.265, 3.848], [-7.696, 6.531, 3.848], [-6.157, 7.619, 3.848], [-1.539, 2.177, 3.848], [0.0, 3.265, 3.848], [-6.161, 4.375, 5.374], [-4.612, 5.442, 5.376], [-3.067, 4.354, 5.371], [-1.539, 5.44, 5.384], [-9.238, 4.373, 5.375], [-7.695, 5.467, 5.407], [-0.02, 4.321, 5.413], [-1.561, 1.065, 5.404], [-4.616, 6.566, 6.877], [-3.074, 3.239, 6.893], [-6.142, 7.653, 6.905], [-6.154, 3.266, 6.893], [-4.624, 2.184, 6.922], [-0.054, 3.196, 6.979], [1.554, 2.203, 6.988], [-1.574, 2.082, 7.002], [-3.068, 4.364, 8.375], [-4.617, 5.479, 8.386], [0.066, 0.101, 8.402], [-6.123, 4.357, 8.405], [-1.547, 5.526, 8.444], [-0.176, 4.302, 8.504], [-7.623, 5.486, 8.518], [-1.644, 0.948, 8.573], [-5.21, 6.425, 9.937], [-0.599, 3.53, 10.235], [-2.707, 2.361, 10.398], [1.754, 3.542, 10.443], [-2.645, 5.837, 10.496], [-7.431, 4.558, 10.824], [-4.777, 4.043, 11.023], [-0.247, 1.853, 11.055], [-0.653, 4.203, 12.54], [-5.282, 6.302, 12.576], [-3.278, 4.467, 12.921], [1.281, 2.265, 12.927], [-0.832, 0.522, 13.297], [-5.386, 2.723, 13.323], [-2.715, 2.283, 14.65], [-7.359, 4.452, 14.623], [-1.74, 4.91, 15.032], [-6.374, 7.073, 15.025], [-4.383, 5.255, 15.414], [0.233, 3.086, 15.412], [-0.712, 0.601, 16.692], [-5.332, 2.783, 16.697], [-0.26, 5.313, 17.106], [-4.886, 7.498, 17.104], [-2.376, 3.59, 17.471], [-7.005, 5.773, 17.458], [0.323, 3.073, 18.829], [-4.339, 5.3, 18.812], [-1.817, 1.351, 19.152], [-6.439, 3.558, 19.167], [-1.355, 6.099, 19.572], [-5.983, 8.279, 19.582], [-6.901, 5.757, 20.886], [-2.267, 3.596, 20.782], [-0.258, 1.774, 21.38], [-4.933, 3.981, 21.261], [0.735, 4.405, 21.678], [-4.03, 6.676, 21.632]]}}, {"contact_face": "(310)", "contact_strains_percent": [3.3, -6.5], "area_angstrom2": 53.6, "formula": "C49Si60Zr24", "electron_barrier_eV": 0.64, "hole_barrier_eV": 1.58, "interface_energy_J_per_m2": 2.12, "rough_electron_barriers_at_the_semiconductors_upper_and_lower_faces_from_the_field_in_its_middle_eV": [0.55, 0.73], "k_mesh": [6, 4, 1], "largest_force_eV_per_angstrom": 0.095, "relaxation_settled": true, "thickest_mixed_layer_angstrom": 0.0, "contact_atoms": 36, "contact_atoms_over_3.6_angstrom_from_the_semiconductors": 23, "structure_from_the_learned_potential": {"lattice_angstrom": [[3.079, 4.354, 0.0], [-9.236, 4.354, 0.0], [-3.237, 2.675, 31.683]], "species": ["Zr", "Zr", "Si", "Si", "Zr", "Zr", "Zr", "Si", "Zr", "Zr", "Zr", "Si", "C", "C", "C", "Si", "C", "Si", "Si", "Si", "C", "Si", "Si", "C", "C", "Si", "C", "C", "Si", "Si", "C", "Si", "C", "Si", "C", "Si", "C", "Si", "C", "Si", "C", "Si", "C", "Si", "C", "Si", "C", "Si", "C", "Si", "C", "Si", "C", "Si", "C", "Si", "C", "Si", "C", "Si", "C", "Si", "C", "Si", "C", "Si", "C", "Si", "C", "Si", "C", "Si", "C", "Si", "C", "Si", "C", "Si", "C", "Si", "C", "Si", "C", "Si", "C", "Si", "C", "Si", "C", "Si", "C", "Si", "C", "C", "Si", "C", "C", "Si", "Si", "Si", "C", "C", "Si", "Si", "Si", "C", "C", "Si", "C", "Zr", "Si", "Zr", "Si", "Zr", "Zr", "Zr", "Zr", "Si", "Si", "Zr", "Zr", "Zr", "Zr", "Si", "Si", "Zr", "Zr", "Zr", "Zr", "Si", "Si", "Zr", "Zr"], "cartesian_positions_angstrom": [[-4.648, 2.54, -13.05], [-7.306, 4.571, -12.995], [0.835, 2.827, -12.646], [-0.783, 0.587, -12.657], [-4.179, 5.535, -12.389], [-1.792, 3.278, -12.285], [-6.258, 7.039, -10.866], [-1.84, 5.662, -10.721], [0.492, 4.588, -10.475], [-6.319, 3.874, -10.384], [0.197, 1.407, -10.348], [-3.512, 4.093, -10.126], [-4.689, 5.579, -10.058], [0.018, 3.241, -8.553], [-6.087, 7.758, -8.541], [-1.567, 2.212, -8.476], [-3.144, 3.247, -8.477], [-4.644, 6.528, -8.437], [-1.585, 6.496, -8.424], [-7.593, 6.66, -8.368], [-6.166, 3.187, -8.332], [0.011, 4.309, -6.987], [0.02, 0.06, -6.978], [-1.542, 5.376, -6.936], [-1.558, 1.096, -6.934], [-3.107, 4.341, -6.933], [-4.642, 5.425, -6.916], [-7.654, 5.471, -6.896], [-6.158, 4.339, -6.9], [-4.625, 6.536, -5.384], [-6.156, 3.252, -5.368], [-1.542, 6.512, -5.39], [-3.089, 3.256, -5.397], [-7.684, 6.554, -5.371], [-6.148, 7.65, -5.415], [-1.542, 2.173, -5.393], [-0.0, 3.263, -5.401], [-6.157, 4.354, -3.848], [-4.618, 5.442, -3.848], [-3.079, 4.354, -3.848], [-1.539, 5.442, -3.848], [-9.236, 4.354, -3.848], [-7.696, 5.442, -3.848], [0.0, 4.354, -3.848], [-1.539, 1.088, -3.848], [-4.618, 6.531, -2.309], [-6.157, 3.265, -2.309], [-4.618, 2.177, -2.309], [-3.079, 3.265, -2.309], [-7.696, 6.531, -2.309], [-6.157, 7.619, -2.309], [-1.539, 2.177, -2.309], [0.0, 3.265, -2.309], [-6.157, 4.354, -0.77], [-4.618, 5.442, -0.77], [-3.079, 4.354, -0.77], [-1.539, 5.442, -0.77], [-6.157, 8.708, -0.77], [-7.696, 5.442, -0.77], [0.0, 4.354, -0.77], [-1.539, 1.088, -0.77], [-4.618, 6.531, 0.77], [-6.157, 3.265, 0.77], [-4.618, 2.177, 0.77], [-3.079, 3.265, 0.77], [-7.696, 6.531, 0.77], [-6.157, 7.619, 0.77], [-1.539, 2.177, 0.77], [0.0, 3.265, 0.77], [-6.157, 4.354, 2.309], [-4.618, 5.442, 2.309], [-3.079, 4.354, 2.309], [-1.539, 5.442, 2.309], [-9.236, 4.354, 2.309], [-7.696, 5.442, 2.309], [0.0, 4.354, 2.309], [-1.539, 1.088, 2.309], [-4.618, 6.531, 3.848], [-6.157, 3.265, 3.848], [-4.618, 2.177, 3.848], [-3.079, 3.265, 3.848], [-7.696, 6.531, 3.848], [-6.157, 7.619, 3.848], [-1.539, 2.177, 3.848], [0.0, 3.265, 3.848], [-6.153, 4.353, 5.4], [-4.626, 5.449, 5.37], [-3.095, 4.342, 5.364], [-1.554, 5.418, 5.389], [-9.228, 4.372, 5.395], [-7.682, 5.459, 5.418], [0.004, 4.354, 5.378], [-1.533, 1.091, 5.404], [-3.109, 3.183, 6.854], [-4.64, 6.551, 6.904], [0.017, 3.268, 6.914], [-6.16, 3.229, 6.949], [-1.529, 2.174, 6.965], [-7.66, 6.567, 6.975], [-1.576, 6.461, 6.961], [-6.147, 7.673, 6.97], [-4.648, 5.404, 8.304], [-3.142, 4.316, 8.301], [0.006, 4.459, 8.373], [0.027, 0.131, 8.48], [-7.612, 5.466, 8.497], [-1.619, 5.38, 8.518], [-6.133, 4.313, 8.507], [-1.538, 1.189, 8.577], [-1.568, 3.185, 10.184], [-7.218, 5.975, 10.351], [-4.328, 5.521, 10.396], [-5.5, 8.031, 10.639], [-4.352, 2.119, 10.644], [1.257, 4.39, 10.75], [-6.386, 3.81, 12.145], [0.267, 1.578, 12.404], [-2.368, 2.058, 12.584], [-0.762, 4.267, 12.585], [-3.407, 4.701, 12.907], [-6.05, 6.804, 12.976], [1.31, 4.222, 14.381], [-1.279, 6.381, 14.456], [-3.911, 6.853, 14.708], [-5.43, 4.634, 14.734], [-8.041, 5.135, 15.026], [-1.401, 2.961, 15.092], [-3.35, 4.633, 16.53], [-5.886, 6.814, 16.598], [0.716, 2.962, 16.845], [-0.791, 0.779, 16.862], [-0.372, 5.558, 17.159], [-6.05, 3.343, 17.242]]}, "structure_relaxed_in_r2scan": {"lattice_angstrom": [[3.079, 4.354, 0.0], [-9.236, 4.354, 0.0], [-3.182, 2.64, 31.667]], "species": ["Zr", "Zr", "Si", "Si", "Zr", "Zr", "Zr", "Si", "Zr", "Zr", "Zr", "Si", "C", "C", "C", "Si", "C", "Si", "Si", "Si", "C", "Si", "Si", "C", "C", "Si", "C", "C", "Si", "Si", "C", "Si", "C", "Si", "C", "Si", "C", "Si", "C", "Si", "C", "Si", "C", "Si", "C", "Si", "C", "Si", "C", "Si", "C", "Si", "C", "Si", "C", "Si", "C", "Si", "C", "Si", "C", "Si", "C", "Si", "C", "Si", "C", "Si", "C", "Si", "C", "Si", "C", "Si", "C", "Si", "C", "Si", "C", "Si", "C", "Si", "C", "Si", "C", "Si", "C", "Si", "C", "Si", "C", "Si", "C", "C", "Si", "C", "C", "Si", "Si", "Si", "C", "C", "Si", "Si", "Si", "C", "C", "Si", "C", "Zr", "Si", "Zr", "Si", "Zr", "Zr", "Zr", "Zr", "Si", "Si", "Zr", "Zr", "Zr", "Zr", "Si", "Si", "Zr", "Zr", "Zr", "Zr", "Si", "Si", "Zr", "Zr"], "cartesian_positions_angstrom": [[-4.714, 2.547, -13.1], [-7.348, 4.595, -12.991], [0.807, 2.855, -12.647], [-0.835, 0.612, -12.652], [-4.241, 5.575, -12.388], [-1.82, 3.34, -12.359], [-6.27, 7.083, -10.908], [-1.862, 5.722, -10.742], [0.461, 4.584, -10.466], [-6.319, 3.933, -10.387], [0.177, 1.452, -10.333], [-3.47, 4.071, -10.14], [-4.667, 5.568, -10.054], [0.03, 3.197, -8.57], [-6.066, 7.753, -8.543], [-1.592, 2.178, -8.488], [-3.146, 3.25, -8.473], [-4.624, 6.531, -8.434], [-1.591, 6.513, -8.416], [-7.549, 6.623, -8.38], [-6.166, 3.213, -8.334], [0.018, 4.295, -6.988], [0.03, 0.059, -6.978], [-1.535, 5.371, -6.943], [-1.557, 1.088, -6.93], [-3.104, 4.342, -6.93], [-4.63, 5.435, -6.91], [-7.646, 5.471, -6.89], [-6.153, 4.349, -6.892], [-4.62, 6.541, -5.381], [-6.151, 3.252, -5.366], [-1.539, 6.511, -5.393], [-3.086, 3.254, -5.395], [-7.679, 6.551, -5.371], [-6.145, 7.65, -5.41], [-1.543, 2.166, -5.393], [0.001, 3.256, -5.401], [-6.157, 4.354, -3.848], [-4.618, 5.442, -3.848], [-3.079, 4.354, -3.848], [-1.539, 5.442, -3.848], [-9.236, 4.354, -3.848], [-7.696, 5.442, -3.848], [0.0, 4.354, -3.848], [-1.539, 1.088, -3.848], [-4.618, 6.531, -2.309], [-6.157, 3.265, -2.309], [-4.618, 2.177, -2.309], [-3.079, 3.265, -2.309], [-7.696, 6.531, -2.309], [-6.157, 7.619, -2.309], [-1.539, 2.177, -2.309], [0.0, 3.265, -2.309], [-6.157, 4.354, -0.77], [-4.618, 5.442, -0.77], [-3.079, 4.354, -0.77], [-1.539, 5.442, -0.77], [-6.157, 8.708, -0.77], [-7.696, 5.442, -0.77], [0.0, 4.354, -0.77], [-1.539, 1.088, -0.77], [-4.618, 6.531, 0.77], [-6.157, 3.265, 0.77], [-4.618, 2.177, 0.77], [-3.079, 3.265, 0.77], [-7.696, 6.531, 0.77], [-6.157, 7.619, 0.77], [-1.539, 2.177, 0.77], [0.0, 3.265, 0.77], [-6.157, 4.354, 2.309], [-4.618, 5.442, 2.309], [-3.079, 4.354, 2.309], [-1.539, 5.442, 2.309], [-9.236, 4.354, 2.309], [-7.696, 5.442, 2.309], [0.0, 4.354, 2.309], [-1.539, 1.088, 2.309], [-4.618, 6.531, 3.848], [-6.157, 3.265, 3.848], [-4.618, 2.177, 3.848], [-3.079, 3.265, 3.848], [-7.696, 6.531, 3.848], [-6.157, 7.619, 3.848], [-1.539, 2.177, 3.848], [0.0, 3.265, 3.848], [-6.149, 4.354, 5.403], [-4.624, 5.451, 5.376], [-3.097, 4.34, 5.365], [-1.554, 5.417, 5.393], [-9.225, 4.379, 5.394], [-7.678, 5.462, 5.417], [0.004, 4.354, 5.374], [-1.534, 1.092, 5.401], [-3.112, 3.188, 6.855], [-4.632, 6.556, 6.911], [0.016, 3.267, 6.905], [-6.155, 3.231, 6.951], [-1.534, 2.177, 6.959], [-7.654, 6.579, 6.967], [-1.574, 6.462, 6.966], [-6.139, 7.689, 6.969], [-4.639, 5.411, 8.32], [-3.145, 4.302, 8.313], [0.004, 4.442, 8.37], [0.048, 0.154, 8.479], [-7.602, 5.499, 8.504], [-1.612, 5.366, 8.541], [-6.137, 4.332, 8.492], [-1.545, 1.19, 8.582], [-1.578, 3.208, 10.182], [-7.224, 6.011, 10.377], [-4.326, 5.473, 10.41], [-5.534, 7.976, 10.611], [-4.384, 2.119, 10.692], [1.246, 4.421, 10.74], [-6.414, 3.798, 12.126], [0.24, 1.567, 12.415], [-2.386, 2.063, 12.581], [-0.766, 4.28, 12.577], [-3.408, 4.691, 12.903], [-6.056, 6.805, 12.975], [1.289, 4.228, 14.366], [-1.286, 6.372, 14.45], [-3.909, 6.849, 14.684], [-5.446, 4.619, 14.7], [-8.05, 5.12, 15.001], [-1.398, 2.958, 15.089], [-3.363, 4.624, 16.499], [-5.896, 6.822, 16.566], [0.718, 2.952, 16.84], [-0.805, 0.777, 16.836], [-0.374, 5.552, 17.143], [-6.036, 3.32, 17.205]]}}], "notes_on_the_results": {"notes": ["the search could add or remove atoms at the chemical potentials given, as if from a reservoir, and the interface energy includes what that gained; had the two crystals been their only source, with pure elements left over, the same cells would give 2.19 J/m², or less if those elements reacted in turn"]}, "run_times": ["structure search with the learned potential PET-MAD, 2 runs (133 to 148 atoms): 672 to 690 s each on 16 vCPUs (AMD EPYC, Intel Xeon).", "r²SCAN relaxation in our DFT code, 2 runs (133 to 148 atoms): 73 to 86 s each on 16 vCPUs (AMD EPYC).", "r²SCAN single point in our DFT code (148 atoms): 389 s on 16 vCPUs (AMD EPYC).", "r²SCAN single point in our DFT code (133 atoms): 72 s on 16 vCPUs (AMD EPYC)."]}